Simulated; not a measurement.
{"formula": "Ta5W4Ru", "space_group": "P4/mmm", "property": "electric field gradients and quadrupole couplings", "method": {"name": "r²SCAN", "program": "dft", "known_error": "In our tests on 74 crystals, 83 quadrupole couplings of various elements lay typically 10% from the measured ones, and within 25% four times in five, though small ones can be far off."}, "notes": ["The gradients are for atoms at rest. Vzz is the tensor's principal value of largest size. A coupling is the size of eQVzz/h, for the isotope's tabulated quadrupole moment Q (Stone, IAEA, INDC(NDS)-0833, 2021). A site's number counts its element's sites in the structure's order.", "Spin–orbit coupling is left out, which can move the gradients at and beside Ta and W. In our tests it moved some heavy elements' by next to nothing, and Bi's in Bi₂Se₃ by over half.", "We haven't compared a gradient at W2 with measurement, so the known error doesn't cover it."], "values": {"sites": {"Ta1": {"Vzz_1e21_V_per_m2": null}, "Ta2": {"Vzz_1e21_V_per_m2": null}, "Ta3": {"Vzz_1e21_V_per_m2": -0.73, "asymmetry": 0.0, "isotope": "181Ta", "quadrupole_coupling_size_MHz": 56.3, "highest_NQR_line_MHz": 12.1}, "W1": {"Vzz_1e21_V_per_m2": null}, "W2": {"Vzz_1e21_V_per_m2": 8.5, "asymmetry": 0.0}, "Ru": {"Vzz_1e21_V_per_m2": -6.52, "asymmetry": 0.0, "Vzz_axis": "along c", "isotope": "101Ru", "quadrupole_coupling_size_MHz": 72.5, "highest_NQR_line_MHz": 21.8}}}, "structure": {"cell": {"a": 3.209, "c": 16.104}, "sites": [["Ta", "1a", 0, 0, 0], ["Ta", "2g", 0, 0, 0.202], ["Ta", "2g", 0, 0, 0.401], ["W", "2h", 0.5, 0.5, 0.1005], ["W", "2h", 0.5, 0.5, 0.3024], ["Ru", "1d", 0.5, 0.5, 0.5]], "relaxed_in": "r²SCAN", "starting_structure": "a calculated one from the Open Quantum Materials Database"}, "ground_state": {"method": "r²SCAN", "program": "dft", "energy_above_hull_meV_per_atom": 13, "magnetic_order": "none"}, "notes_on_the_results": {"notes": ["In 10²¹ V/m², Vzz comes out as +0.86 (asymmetry 0.00) at Ta1, −0.14 (asymmetry 0.00) at Ta2 and +0.19 (asymmetry 0.00) at W1. That isn't given as a value, since it changes much with the k-points.", "By Löwdin's projections, Ru's d orbitals hold 7.33 electrons, and dxy + dx²−y² − (dxz + dyz)/2 − dz² is +0.03, with z along the axis of Vzz. These counts move charge from anions to cations, so they compare only between sites with like neighbours, and to about 0.03 electron. A positive imbalance makes Vzz more positive, but uneven p orbitals, which aren't counted, often outweigh it.", "At Ta3 and W2, a coarser mesh of k-points may change the gradient by up to a quarter, or by 0.04 × 10²¹ V/m² where it is small."]}, "run_times": {"this_property": ["r²SCAN single point with electric field gradients, 2 runs (10 atoms): 12 s (1,176 k-points) and 14 s (2,400 k-points) on 16 vCPUs (AMD EPYC).", "r²SCAN single point (10 atoms, 512 k-points): 24 s on 4 vCPUs (AMD EPYC).", "Together these used 8.5 vCPU-minutes."]}}